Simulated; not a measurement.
{"formula": "LaNiIrO6", "space_group": "P312", "property": "a calculation that gave no result", "of": {"calculation": "a core-hole calculation", "settings": {"element": "La", "functional": "hse06"}}, "method": {"name": "a core-hole calculation in HSE06, for the crystal as relaxed in r²SCAN+U (U = 2.4 eV on Ni)", "program": "dft"}, "notes": ["The remaining notes are on the crystal's structure and ground state.", "With spin–orbit coupling a gap in r²SCAN+U is usually too narrow, so it needn't be nearer the real one than the gap without.", "The magnetic orders were compared without spin–orbit coupling, which is strong on Ir, and can change which is lowest.", "r²SCAN+U can choose the wrong magnetic order, or give one to a crystal that really has none."], "caution": "The crystal's structure or ground state is in some doubt; see the notes after the results.", "structure": {"cell": {"a": 5.102, "c": 5.193}, "sites": [["La", "1a", 0, 0, 0], ["Ni", "1d", "1/3", "2/3", 0.5], ["Ir", "1f", "2/3", "1/3", 0.5], ["O", "6l", 0.3718, 0.0044, 0.7056]], "relaxed_in": "r²SCAN+U (U = 2.4 eV on Ni)", "starting_structure": "a calculated one from the Alexandria database"}, "ground_state": {"method": "r²SCAN+U", "program": "dft", "energy_above_hull_meV_per_atom": 42, "magnetic_order": "antiferromagnetic", "kind_of_order_is_decided_in_this_method": false}, "notes_on_the_results": {"notes": ["It was stopped before it finished.", "The remaining notes are on the crystal's structure and ground state.", "The magnetic order is undecided, since the states that were compared may fill their orbitals differently.", "In its magnetic order, a distortion strains the crystal by up to 1.6% and shifts atoms by up to 0.06 Å, which is averaged out in the structure that is given.", "The crystal has moments on Ir, which has no U, and in our tests on such compounds the gap in r²SCAN+U was typically a third of HSE06's."]}, "run_times": {"this_calculation": ["HSE06 single point (18 atoms, 32 k-points, spin-polarised): 7.0 min on 16 vCPUs (AMD EPYC).", "PBEsol+U DFPT permittivity and Born charges with their ground state (18 atoms, 150 k-points, further k-points of its own for the field's response, spin-polarised): 2.0 min on 16 vCPUs (AMD EPYC).", "pydefect, image-charge correction: 2 s on 4 vCPUs (AMD EPYC).", "HSE06 ΔSCF core-level binding energy from a ground state and a core-hole run, unfinished (72 atoms, 8 k-points, spin-polarised): 6.0 h on 32 vCPUs (Intel Xeon).", "Together these used 194 vCPU-hours."]}}